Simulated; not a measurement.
{"formula": "BaMn3Ti18O38", "space_group": "P-1", "property": "Bader charges", "method": {"name": "r²SCAN+U (U = 1.7 eV on Mn and 1.4 eV on Ti), with Bader's analysis of the density", "program": "our DFT code", "known_error": "In our tests on over 100 crystals, our DFT code's and VASP's mean charges of an element differed by 0.01 e in the median, and by about 0.3 e at most, in perchlorates, where our DFT code's match a calculation with all the electrons."}, "notes": ["Sites are numbered by element in the order of the structure's list, and are given only where an element's atoms differ by 0.05 e or more.", "A Bader charge is not an oxidation state: in a salt it's usually smaller, and in an alloy it also counts how the atoms share the space.", "Our own script averages the atoms' charges, and gives any maximum of the density on a bond between two like atoms of a non-metal or metalloid to those atoms.", "The remaining notes are on the crystal's structure and ground state.", "The crystal's structure is within 0.1 Å of space group R-3.", "In our tests on oxides, the gap in r²SCAN with a U missed measured ones by 0.5 eV on average, and was about as often too wide as too narrow.", "r²SCAN+U can choose the wrong magnetic order, or give one to a crystal that really has none.", "With a U, an order of the d orbitals can distort a crystal far more than it really does."], "caution": "The crystal's structure or ground state is in some doubt; see the notes after the results.", "structure": {"cell": {"a": 9.206, "b": 9.218, "c": 9.244, "alpha": 68.99, "beta": 69.08, "gamma": 69.11}, "sites": [["Ba", "1a", 0, 0, 0], ["Mn", "1h", 0.5, 0.5, 0.5], ["Mn", "2i", 0.31, 0.3091, 0.3101], ["Ti", "2i", 0.0211, 0.1233, 0.3477], ["Ti", "2i", 0.0866, 0.4711, 0.6367], ["Ti", "2i", 0.1204, 0.3544, 0.021], ["Ti", "2i", 0.1515, 0.7173, 0.3121], ["Ti", "2i", 0.2835, 0.6901, 0.8482], ["Ti", "2i", 0.3105, 0.1514, 0.7155], ["Ti", "2i", 0.3544, 0.0223, 0.1188], ["Ti", "2i", 0.3587, 0.9154, 0.5286], ["Ti", "2i", 0.4689, 0.6366, 0.0875], ["O", "2i", 0.0095, 0.4877, 0.8507], ["O", "2i", 0.0613, 0.7558, 0.8564], ["O", "2i", 0.0743, 0.2438, 0.7061], ["O", "2i", 0.081, 0.6994, 0.539], ["O", "2i", 0.1322, 0.4892, 0.3919], ["O", "2i", 0.1491, 0.9889, 0.5129], ["O", "2i", 0.1549, 0.9373, 0.2378], ["O", "2i", 0.2136, 0.2111, 0.2087], ["O", "2i", 0.2428, 0.1522, 0.9374], ["O", "2i", 0.2455, 0.7039, 0.0749], ["O", "2i", 0.2938, 0.9253, 0.7563], ["O", "2i", 0.2986, 0.4577, 0.9219], ["O", "2i", 0.3055, 0.3753, 0.627], ["O", "2i", 0.3703, 0.6953, 0.6254], ["O", "2i", 0.377, 0.6266, 0.3051], ["O", "2i", 0.3909, 0.132, 0.4911], ["O", "2i", 0.4586, 0.9229, 0.2975], ["O", "2i", 0.485, 0.852, 0.0093], ["O", "2i", 0.4894, 0.3925, 0.1321]], "relaxed_in": "r²SCAN+U (U = 1.7 eV on Mn and 1.4 eV on Ti)", "starting_structure": "a measured one from the Crystallography Open Database"}, "values": {"mean_charges_e": {"Ba": 1.62, "Mn": 1.59, "Ti": 2.32, "O": -1.27}, "charges_of_unlike_sites_e": {"Mn1": 1.64, "Mn2": 1.56, "Ti1": 2.13, "Ti2": 2.37, "Ti3": 2.25, "Ti4": 2.38, "Ti5": 2.38, "Ti6": 2.39, "Ti7": 2.25, "Ti8": 2.36, "Ti9": 2.37, "O1": -1.25, "O2": -1.29, "O3": -1.27, "O4": -1.25, "O5": -1.31, "O6": -1.25, "O7": -1.29, "O8": -1.33, "O9": -1.29, "O10": -1.27, "O11": -1.27, "O12": -1.25, "O13": -1.21, "O14": -1.21, "O15": -1.21, "O16": -1.31, "O17": -1.25, "O18": -1.25, "O19": -1.31}, "mean_basin_volumes_Å3": {"Ba": 21.0, "Mn": 10.9, "Ti": 7.1, "O": 12.6}}, "ground_state": {"method": "r²SCAN+U", "program": "our DFT code", "energy_above_hull_meV_per_atom": 0, "magnetic_order": "ferrimagnetic", "kind_of_order_is_decided_in_this_method": false}, "notes_on_the_results": {"notes": ["The remaining notes are on the crystal's structure and ground state.", "The crystal's relaxation began in space group R-3 with 60 atoms in the primitive cell, and didn't keep that symmetry.", "The magnetic order is undecided, since the lowest states are too close to rank with confidence."]}, "run_times": {"this_property": ["Our DFT code, r²SCAN+U single point with Bader charges (60 atoms, 4×4×4 k-mesh, spin-polarised): 6.5 min on 16 vCPUs (AMD EPYC)."]}}